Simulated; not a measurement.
{"formula": "Ca2CrNbO6", "space_group": "P2_1/c", "property": "magnetic ground state among collinear orders", "method": {"name": "r²SCAN+U (U = 1 eV on Cr)", "program": "dft", "known_error": "On oxides and halides with a U in our tests, it told rightly whether a magnet has a net moment or is an antiferromagnet in 158 of 184, missed measured ordered moments by 0.3 μB on average, and gave an order to 10 of 11 that really have none."}, "notes": ["The moments are spins alone, and a site's is that within a sphere whose radius is about 0.4 of its atom's shortest bond.", "In our tests on oxides, the gap in r²SCAN with a U missed measured ones by 0.5 eV on average, and was about as often too wide as too narrow."], "caution": "Some of these results are doubtful; see the notes after them.", "values": {"magnetic_order": "antiferromagnetic", "kind_of_order_is_decided_in_this_method": true, "net_moment_μB_per_formula_unit": 0.0, "site_moments_μB": {"Cr": [2.39, -2.39]}, "list_of_orders": [{"order": "the ground state's order (spins opposed in none of the Cr–Cr pairs at 5.40 Å, all at 5.45 Å and none at 5.52 Å)", "energy_meV_per_magnetic_atom": -12.8}, {"order": "spins opposed in all of the Cr–Cr pairs at 5.40 Å, half at 5.45 Å and all at 5.52 Å", "energy_meV_per_magnetic_atom": -11.9}, {"order": "spins opposed in none of the Cr–Cr pairs at 5.40 Å, half at 5.45 Å and all at 5.52 Å", "energy_meV_per_magnetic_atom": -11.0}, {"order": "spins opposed in all of the Cr–Cr pairs at 5.40 Å, half at 5.45 Å and none at 5.52 Å", "energy_meV_per_magnetic_atom": -10.8}, {"order": "parallel spins", "energy_meV_per_magnetic_atom": 0}]}, "structure": {"cell": {"a": 5.403, "b": 5.518, "c": 9.389, "beta": 124.92}, "sites": [["Ca", "4e", 0.238, 0.0463, 0.7486], ["Cr", "2a", 0, 0, 0], ["Nb", "2d", 0.5, 0, 0.5], ["O", "4e", 0.1636, 0.2072, 0.4573], ["O", "4e", 0.249, 0.7086, 0.455], ["O", "4e", 0.3341, 0.0235, 0.25]], "relaxed_in": "r²SCAN+U (U = 1 eV on Cr)", "starting_structure": "a calculated one from the Open Quantum Materials Database"}, "ground_state": {"method": "r²SCAN+U", "program": "dft", "energy_above_hull_meV_per_atom": 0}, "notes_on_the_results": {"notes": ["By their coarse meshes of k-points, the list's energies can be several meV off.", "Spins are parallel out to 5.40 Å, and opposed in all of the Cr–Cr pairs at 5.45 Å and in none at 5.52 Å. The spins form alternating (001) layers, 3.8 Å apart.", "This is the lowest state found from nine collinear starts. The list's distances and energies, per Cr, are from rougher runs with fewer k-points, on the structure relaxed from parallel spins. With the full k-points, and relaxed only where that promised a gain, this state lies 12.8 meV per Cr below parallel spins. The list leaves out further states, from −7.0 up."]}}